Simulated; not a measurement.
{"formula": "CsLi2Sb", "space_group": "Pmmn", "property": "orbital make-up of the electronic states", "method": {"name": "r²SCAN+rVV10, with Löwdin's projections of the states", "program": "our DFT code", "known_error": "In our tests on 61 crystals, our DFT code and VASP agreed within 0.05 eV on a centre and 1 point on a share nine times in ten, but another choice of orbitals often changes a share by 10 to 60% of itself, and typically moves a centre by 0.1 eV, or by 0.3 for an early metal's d and 0.7 for a metal's p."}, "notes": ["Our DFT code projects the states on free atoms' orbitals, made orthogonal by Löwdin's method, and our own script averages over energy, so counts and shares are approximate.", "A shell's centre is the mean energy of the middle 80% of its filled states, over all its element's atoms, and its marks are the means around their 10% and 90% points. Its count includes its share of the bonds, so a formally empty shell has one too.", "Energies are from the valence-band top, and states are counted down to −17 eV. A shell may have gaps between its marks, so its centre is a mean and needn't be a level. Weight in a distant band can pull a mark far out, and the centre too.", "The shares of the highest filled and the lowest empty state are means over any states that are degenerate with them. Those within 0.3 eV can differ, since a flatter band nearby can outweigh that state.", "The empty d shell of Cs isn't projected on, so the other atoms' shares take in part of that weight.", "These states are calculated without spin–orbit coupling, which would split Cs 5p and Sb 5p.", "The remaining notes are on the crystal's structure and ground state.", "The gap in r²SCAN+rVV10 is typically 20 to 30% too narrow, by our tests."], "caution": "Some of these results are doubtful; see the notes after them.", "values": {"filled_shells": {"Cs 5p": {"electrons_per_atom": 6.0, "centre_eV": -9.73, "lower_mark_eV": -10.0, "upper_mark_eV": -9.5}, "Sb 5s": {"electrons_per_atom": 1.7, "centre_eV": -8.01, "lower_mark_eV": -8.3, "upper_mark_eV": -7.6}, "Sb 5p": {"electrons_per_atom": 4.9, "centre_eV": -1.15, "lower_mark_eV": -2.1, "upper_mark_eV": -0.5}}, "shares_within_0.3_eV_of_the_valence_band_top_percent": {"Sb 5p": 94, "the rest": 6}, "shares_within_0.3_eV_of_the_conduction_band_bottom_percent": {"Sb 5s": 13, "Sb 5p": 7, "the rest": 81}, "shares_of_the_highest_filled_state_percent": {"Sb 5p": 97, "the rest": 3}, "shares_of_the_lowest_empty_state_percent": {"Sb 5s": 20, "Sb 5p": 3, "the rest": 77}}, "structure": {"origin_choice": 2, "cell": {"a": 4.794, "b": 7.475, "c": 6.993}, "sites": [["Cs", "2a", 0.25, 0.25, 0.1007], ["Li", "4e", 0.25, 0.0634, 0.5805], ["Sb", "2b", 0.25, 0.75, 0.3616]], "relaxed_in": "r²SCAN+rVV10", "starting_structure": "a calculated one, made by putting other elements into a structure from the Materials Project or the Crystallography Open Database and relaxing it with the learned potential PET-OMat"}, "ground_state": {"method": "r²SCAN+rVV10", "program": "our DFT code", "energy_above_hull_meV_per_atom": 0, "magnetic_order": "none"}, "notes_on_the_results": {"notes": ["The highest energy at which Cs 5p holds most of the states is −9.52 eV, and the next band begins 1.10 eV above that.", "The rest of the states lies in shells that aren't named, such as most elements' outer s, or in no orbital, as between the atoms. At the conduction-band bottom it is so large that the named shells are a poor description. Most metals' empty p shells aren't projected on, so their neighbours' counts and shares take in part of that weight."]}, "run_times": {"this_property": ["Our DFT code, r²SCAN+rVV10 single point with density of states (8 atoms, 96 k-points, 768-point k-mesh for the density of states): 10 s on 16 vCPUs (AMD EPYC)."]}}